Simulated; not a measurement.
{"material": "amorphous Ge₂₂As₁₄Se₅₃Te₁₁", "nominal_atomic_percent": {"As": 14.0, "Ge": 22.0, "Se": 53.0, "Te": 11.0}, "how_its_cells_were_made": "A learned potential (a NEP) cooled 6 melts of about 100 atoms (starting temperature 1200 K) at 0.7 K/ps, under 0.3 GPa, and another, PET-MAD, annealed them. VASP, in r²SCAN+rVV10 without spin, then relaxed each glass's atoms and volume at 0 K. The melts were cooled under a load, which was chosen to bring six trial glasses near their measured densities. So fast a quench leaves more disorder than a real glass has, and the composition may really crystallise or unmix.", "cell": "Number 1 of 6. One cell's values scatter about the glass's.", "atoms_in_the_cell": {"As": 14, "Ge": 22, "Se": 53, "Te": 11}, "structure": {"method": "A learned potential's quench, last relaxed in r²SCAN+rVV10 by our DFT code.", "cubic_cell_side_angstrom": 14.735, "positions_angstrom": {"As": [[8.28, 1.9, 4.99], [13.22, 3.45, 13.79], [0.55, 9.26, 12.57], [10.48, 2.23, 8.33], [0.4, 6.17, 9.97], [14.17, 2.51, 4.23], [2.27, 4.74, 4.81], [7.35, 5.45, 0.19], [5.48, 0.97, 13.99], [5.78, 8.78, 8.56], [10.97, 10.45, 8.17], [8.91, 14.39, 14.26], [4.06, 13.83, 9.14], [13.47, 4.95, 1.06]], "Ge": [[10.16, 3.77, 0.56], [0.34, 3.5, 7.82], [10.19, 13.79, 3.95], [8.39, 3.05, 9.38], [3.04, 8.42, 10.17], [1.32, 12.24, 14.21], [8.0, 14.46, 11.95], [8.36, 4.76, 6.48], [5.63, 0.03, 6.33], [11.48, 12.75, 11.02], [8.89, 7.3, 8.79], [6.6, 8.75, 2.36], [2.68, 12.31, 6.35], [3.63, 6.8, 1.7], [3.39, 9.59, 4.04], [9.69, 9.27, 2.39], [4.52, 13.86, 12.66], [8.87, 12.96, 6.6], [1.15, 12.22, 3.1], [4.07, 4.11, 0.34], [13.63, 1.26, 10.51], [12.23, 10.89, 2.8]], "Se": [[3.64, 11.97, 13.81], [11.36, 2.03, 14.3], [13.88, 1.89, 6.57], [5.61, 8.9, 4.51], [6.36, 12.75, 11.63], [0.9, 2.39, 9.83], [2.36, 9.95, 6.14], [3.32, 11.42, 2.57], [13.89, 7.49, 13.42], [11.08, 13.76, 6.15], [2.09, 7.79, 3.19], [3.57, 1.76, 0.48], [1.92, 12.9, 8.49], [3.14, 0.2, 11.05], [8.45, 7.27, 2.75], [8.15, 4.18, 4.2], [7.87, 10.57, 1.53], [7.52, 14.56, 7.76], [0.71, 10.04, 0.1], [4.99, 4.96, 2.42], [11.25, 10.44, 10.56], [11.83, 12.64, 13.38], [5.04, 8.4, 0.62], [11.8, 13.18, 2.31], [13.8, 5.5, 8.1], [4.01, 1.05, 7.7], [9.57, 12.1, 13.82], [1.2, 13.61, 5.01], [9.76, 1.25, 3.17], [0.17, 12.84, 12.22], [4.35, 10.33, 9.76], [9.57, 5.57, 13.86], [10.75, 9.98, 4.41], [11.6, 9.43, 1.0], [2.65, 8.03, 12.47], [14.71, 2.9, 0.88], [11.51, 4.57, 2.38], [7.67, 8.84, 10.11], [5.01, 12.48, 5.96], [0.9, 8.41, 9.14], [6.01, 1.29, 4.36], [9.73, 14.21, 10.35], [11.05, 8.05, 8.05], [4.53, 6.82, 9.26], [7.75, 7.04, 6.71], [10.64, 4.29, 7.06], [2.48, 4.29, 7.18], [8.12, 12.68, 4.35], [6.79, 3.47, 7.68], [0.61, 13.65, 1.28], [14.39, 10.42, 3.63], [8.64, 11.07, 7.98], [2.15, 5.54, 0.36]], "Te": [[14.42, 5.11, 4.41], [13.23, 13.72, 9.32], [5.49, 4.92, 13.07], [12.9, 6.64, 11.25], [7.76, 2.99, 1.07], [6.67, 13.99, 0.85], [2.04, 2.3, 3.85], [11.71, 3.03, 10.52], [14.49, 0.59, 12.91], [7.11, 2.11, 11.42], [8.92, 5.36, 10.51]]}}, "density": {"method": "The volume that VASP's r²SCAN+rVV10 gave after the learned potential's quench.", "known_error": "It was about 4% under the measured density in 32 chalcogenide glasses and films.", "g_per_cm3": 4.27}, "thermal_conductivity": {"method": "Calculated by the harmonic theory of Allen and Feldman, in r²SCAN+rVV10 without spin, by our plane-wave PAW DFT code. That relaxed the cell's atoms again at its volume, to 0.003 eV/Å, and found its force constants by perturbation theory, at 300 eV and Γ. They were interpolated to 4×4×4 wavevectors, with the long-ranged forces of the Born charges. A mode's diffusivity sums its couplings to the others by the heat flux, and we gave that sum's delta function a Gaussian's standard deviation of 0.38 meV, which is four spacings of the lower half of the modes. The modes have Bose–Einstein statistics, and the structure is frozen at every temperature. Anharmonicity, the long free paths of sound waves, any electrons' heat and a film's interfaces are left out.", "known_error": "It usually reads low, and it failed its check on changes. For about 35 chalcogenide glasses and films at room temperature, it gave a median of about 0.75 of the measured value, and 0.6 to 1.15 for eight in ten. Most bulk selenides read about 0.7, as did Ge₂Sb₂Te₅, the best-measured film, while one laboratory's films and two Te-rich glasses mostly read high. It followed the changes among bulk Ge–Ga–Se glasses, but among like tellurides it did worse than assuming none. Other temperatures are unchecked, and many such glasses soften or crystallise below 600 K.", "at_300_k_w_per_m_k": 0.136, "along_x_y_and_z_at_300_k_w_per_m_k": [0.141, 0.14, 0.128], "by_temperature_w_per_m_k": {"100 K": 0.12, "150 K": 0.129, "200 K": 0.133, "250 K": 0.135, "300 K": 0.136, "400 K": 0.137, "500 K": 0.138, "600 K": 0.138}}, "dielectric_response": {"method": "Perturbation theory in r²SCAN+rVV10 by our DFT code, on one shifted k-point, with the ions' part from the harmonic modes at Γ. One soft mode can dominate that part in a cell.", "known_error": "These weren't checked against measurements, and defect levels in a quenched cell's gap can inflate them. In 99 chalcogenide cells the electronic constant was a median 6% above that of a method in VASP, and the static one 9%.", "electronic_dielectric_constant": 6.73, "static_dielectric_constant": 8.84, "mean_born_charges_e": {"As": 1.26, "Ge": 2.38, "Se": -1.21, "Te": -0.52}}, "run_times": ["r²SCAN+rVV10 relaxation, perturbation theory with a field and Allen–Feldman sums in our DFT code (100 atoms): 1,193 s on 16 vCPUs (AMD EPYC)."]}